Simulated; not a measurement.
{"molecule": "VS", "what": "The cross section and rate for the ionisation of vanadium monosulfide by electrons, with its polarisability, in the gas", "formula": "SV", "about": "Each species is calculated as one molecule in vacuum, in its lowest form found. Molecules are chosen to fill series, and some have never been made.", "series": ["The ions of MS, in the gas"], "method": {"structure": "The lowest form found of the neutral, a quartet, from starts that the learned potential OrbMol-v2 proposed. It was relaxed in ωB97X-D3(BJ), in PySCF.", "cross_section": "The binary-encounter-Bethe (BEB) model of Kim and Rudd (Phys. Rev. A 50, 3954), a formula with no fitted constant, on the binding and kinetic energies of Hartree–Fock orbitals from PySCF 2.15.1. Those are in def2-TZVP. The level with the largest share (59%) of the orbital that ωB97X-D3(BJ)'s ion lacks is moved to ωB97M-V's vertical ionisation energy, as is any that lies above that, and the others keep Hartree–Fock's energies, which are often too deep. The rates depend strongly on those levels, so they're rougher than the peak. It's the total over all the ions that a collision gives, but leaves out excitation followed by autoionisation. Orbitals of like energies are listed together. Atoms beyond Ne have that basis uncontracted, and SBKJC core potentials, after Huo and Kim (Chem. Phys. Lett. 319, 576). Ionisation from those cores is left out.", "on_G₀W₀'s_levels": "The same sum, on ωB97X-D3(BJ)'s orbitals in that basis, with their binding energies from PySCF's G₀W₀ (density-fitted, by analytic continuation), and with no level moved. Each estimates a band of the photoelectron spectrum, without spin–orbit coupling, though beyond about 20 eV a real band often breaks up into satellites. Levels that DFT puts deeper than 40 eV only keep DFT's energies, and are marked so. A level's make-up is Löwdin's, in the free atoms' orbitals. Each spin has levels of its own, which only roughly stand for the ion's multiplets.", "dipole_and_polarisability": "ωB97M-V without its VV10 term, in PySCF, with all electrons in x2c-TZVPPall and diffuse functions. The polarisability is the electronic part alone, from the dipole in small static fields."}, "checks_against_measurements": ["On 1 measured peak cross section of a transition metal's compound, BEB on Hartree–Fock's levels is off by 0.30 Å² (2.0%), but that is too few to judge. BEB on G₀W₀'s levels is off by 9.7%.", "The rates, and the cross sections away from the peak, aren't checked.", "On 23 measured first photoelectron bands of transition metals' compounds (mostly closed shells), G₀W₀ is off by a mean of 0.25 eV (2.6%) and at most 0.7 eV, which passes the limit of 5% that was set beforehand. Their deeper levels aren't checked.", "On 16 measured polarisabilities (of hydrides, halides, three metallocenes and OsO4), ωB97M-V is off by a mean of 0.31 Å³ (3.6%), which passes the limit of 6% that was set beforehand, as do its trends. It had no case like this one, so this counts as unchecked."], "doubts": ["Some of these results are doubtful; see the notes after them."], "vertical_ionisation_energy_eV": {"ωB97M-V": 7.57, "PBE0-D3(BJ)": 7.7, "r²SCAN-D4": 7.8, "B2GP-PLYP-D3(BJ)": 7.65, "CCSD(T)": 7.59}, "Hartree–Fock_orbitals_[binding_eV,kinetic_eV,electrons]": [[7.7, 13.6, 1, "moved to the ionisation energy"], [8.8, 23.3, 2], [9.4, 19.5, 2], [11.0, 25.5, 1], [13.2, 105.6, 1], [13.5, 121.4, 2], [21.9, 18.4, 1], [23.6, 14.8, 1], [51.3, 74.0, 2], [52.6, 72.4, 1], [58.8, 74.1, 3], [84.8, 40.5, 1], [90.7, 40.8, 1]], "BEB_cross_section_Å²": {"8 eV": 0.0885, "10 eV": 0.9, "12 eV": 2.16, "15 eV": 3.85, "20 eV": 5.85, "30 eV": 7.89, "50 eV": 8.87, "70 eV": 8.71, "100 eV": 8.05, "200 eV": 6.08, "500 eV": 3.49, "1000 eV": 2.11}, "its_peak": {"eV": 53, "Å²": 8.88}, "BEB_rate_coefficient_for_Maxwellian_electrons_m³_per_s": {"kT = 2 eV": {"value": 1e-15, "with_the_methods'_highest_and_lowest_ionisation_energies": [9.7e-16, 1e-15]}, "kT = 3 eV": {"value": 5.7e-15, "with_the_methods'_highest_and_lowest_ionisation_energies": [5.4e-15, 5.7e-15]}, "kT = 5 eV": {"value": 2.5e-14, "with_the_methods'_highest_and_lowest_ionisation_energies": [2.4e-14, 2.5e-14]}, "kT = 10 eV": {"value": 9.2e-14, "with_the_methods'_highest_and_lowest_ionisation_energies": [9e-14, 9.2e-14]}}, "on_G₀W₀'s_levels": {"G₀W₀_levels_[binding_eV,kinetic_eV,electrons,make-up]": [[7.8, 37.1, 1, "48% V 4s, 27% S 3p"], [8.3, 67.7, 2, "54% V 3d, 44% S 3p"], [8.8, 85.0, 2, "72% V 3d, 27% S 3p"], [8.9, 23.0, 2, "86% S 3p"], [9.5, 30.0, 1, "79% S 3p"], [9.9, 73.2, 1, "52% V 3d, 41% S 3p"], [18.7, 15.9, 1, "86% S 3s"], [19.2, 14.7, 1, "88% S 3s"], [45.3, 73.3, 2, "100% V 3p", "DFT's"], [46.7, 72.1, 1, "98% V 3p", "DFT's"], [49.1, 73.6, 3, "99% V 3p", "DFT's"], [73.4, 40.2, 1, "99% V 3s", "DFT's"], [76.4, 40.5, 1, "99% V 3s", "DFT's"]], "BEB_cross_section_Å²": {"8 eV": 0.0205, "10 eV": 0.854, "12 eV": 2.16, "15 eV": 3.81, "20 eV": 5.77, "30 eV": 8.07, "50 eV": 9.43, "70 eV": 9.52, "100 eV": 9.02, "200 eV": 7.03, "500 eV": 4.11, "1000 eV": 2.49}, "its_peak": {"eV": 62, "Å²": 9.56}, "BEB_rate_coefficient_for_Maxwellian_electrons_m³_per_s": {"kT = 2 eV": 1e-15, "kT = 3 eV": 5.5e-15, "kT = 5 eV": 2.5e-14, "kT = 10 eV": 9.3e-14}, "agreement": "Its first level, at 7.80 eV, is 3% above ωB97M-V's vertical ionisation energy. Its peak is 8% above that on Hartree–Fock's levels, and its rate at kT = 3 eV is 2% below theirs."}, "in_ωB97M-V": {"dipole_moment_D": 6.42, "mean_polarisability_Å³": 12.6}, "atoms_in_ωB97X-D3(BJ)_Å": "V 0.000 0.000 0.000; S -0.100 0.662 1.920", "notes_on_the_results": {"doubts": ["In ωB97M-V, VS⁺ at the neutral's structure is a mixture of spins (⟨S²⟩ is 2.44, against 2.00 for a pure triplet), and no energy is corrected for that."]}, "run_times": ["ωB97X-D3(BJ) relaxations of a neutral species, with its vibrations, and its single points in four functionals and with spin–orbit coupling, and its ions at that structure, its Hartree–Fock orbitals and its dipole in small fields, in PySCF (2 atoms): 236 s on 4 vCPUs (Intel Xeon).", "ωB97X-D3(BJ) single points of a neutral and its cation, with the neutral's Hartree–Fock orbitals and G0W0 levels, in PySCF (2 atoms): 29 s on 4 vCPUs (AMD EPYC)."]}